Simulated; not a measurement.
{"material": "TaSi₂ on GaAs(001)", "family": "semiconductors under one contact", "design": {"semiconductor": "GaAs", "face": "(001)", "contact": "TaSi2"}, "name": "TaSi₂ on GaAs(001)", "semiconductor": "GaAs", "semiconductor_face": "(001)", "contact": "TaSi2", "contact_structure": "CrSi₂ type", "contact_space_group": "P6_222", "spin": "none, so any magnetic order is left out", "terminating_element": null, "segregated_element": null, "method": "Periodic cells of alternating semiconductor and contact, each with two interfaces and its own orientation of the contact, which takes the strain. The learned potential PET-MAD chose each cell's endings and arrangement. Our DFT code then relaxed all but the semiconductor's middle in r²SCAN (PAW, 480 eV). A barrier joins r²SCAN's Fermi level to the bulk's HSE06 band edges through the electrostatic potential in that middle, with spin–orbit coupling in the valence edge. It and the interface energy are means of the cell's two interfaces. The interface energy is against the bulk semiconductor and the strained contact, whose strain energy is the learned potential's, at the chemical potentials given, and against the pure element for any added atoms. A relaxation has settled once its forces are under 0.12 eV/Å and the next step promises under 0.03 eV, or once they are under 0.35 eV/Å and two steps have gained under 0.03 eV.", "check_against_measurements": {"summary": "The calculated electron barriers were compared with 84 published values, for cleanly laid metals and a few silicides on 16 semiconductors, and their difference between two semiconductors under one contact was 0.42 eV off (root mean square), or 0.38 eV without two partly finished cases. Diamond, SiC, GaN and ZnO were then set aside, as their barriers had been 0.6 to 1.2 eV off in separate checks of changing the contact, and on the other eleven it was 0.30 eV off, against 0.58 eV for predicting none, with barriers that were 0.16 eV too low on average, and nearly 0.4 eV on ZnS, ZnTe and CdTe. The difference between two contacts on one III–V crystal was worse than predicting none, and so was that between two nitrides or other such compounds on Si or Ge. On Ge, counting a later comparison, six of the seven contacts that were calculated under 0.35 eV measure 0.49 to 0.60. The ordered alloys, InAs, GaSb, AlSb, AlP, BP, BAs, BeTe, CdSe, the polar faces of CdS, compound contacts on any of these but Si and Ge, hole barriers, interface energies and the effect of changing the face are unchecked.", "properties": {"electron barrier": {"bar": "missed, with an error in a change of 0.42 eV, against a bar of 0.40 and 1.50 for predicting no change, once two partly finished cases are counted", "least_change_taken_as_resolved": "0.45 eV"}}, "failed": {"a barrier's change between two contacts on one III–V crystal": "an error in a change of 0.22 eV, against a bar of 0.40 and 0.17 for predicting no change", "a barrier's change between two nitrides or other such compounds on Si or Ge": "an error in a change of 0.36 eV, against a bar of 0.40 and 0.26 for predicting no change"}}, "notes": ["arsenic's chemical potential is against its layers as r²SCAN relaxed them, which lie much further apart than in grey arsenic", "every interface is clean and at 0 K; the search lets the outer 3 to 4 Å of each crystal mix, which for a reactive metal can take up most or all of the contact, as that may be only 11 Å thick", "the search is short and can miss the lowest arrangement, and the barriers have no image lowering or band bending", "the k-mesh is shifted to leave out the zone's centre, so states at a band's very edge aren't sampled; a negative barrier means that the Fermi level lies in the band, and its size is rough", "VASP supplied the band edges' small steps from the k-mesh to the true extrema, and the spin–orbit shift"], "caution": "Some of these results are doubtful; see the notes after them.", "electron_barrier_eV": 0.47, "hole_barrier_eV": 0.76, "hse06_band_gap_eV": 1.23, "interface_energy_J_per_m2": 1.66, "values_are": "means over the cells", "cells_without_a_result": 0, "barrier_standard_error_eV": 0.12, "barrier_standard_error_is": "from these cells' scatter", "chemical_potentials_against_the_elements_eV": {"Ga": -0.45, "As": -0.45, "Ta": -0.69, "Si": -0.35}, "cells": [{"contact_face": "(0001)", "contact_strains_percent": [0.7, -3.1], "area_angstrom2": 96.5, "formula": "As54Ga48Si60Ta32", "electron_barrier_eV": 0.26, "hole_barrier_eV": 0.97, "interface_energy_J_per_m2": 1.86, "rough_electron_barriers_at_the_semiconductors_upper_and_lower_faces_from_the_field_in_its_middle_eV": [0.43, 0.08], "k_mesh": [4, 2, 1], "largest_force_eV_per_angstrom": 0.059, "relaxation_settled": true, "thickest_mixed_layer_angstrom": 0.1, "contact_atoms": 92, "contact_atoms_over_3.6_angstrom_from_the_semiconductors": 61, "structure_from_the_learned_potential": {"lattice_angstrom": [[-8.019, 0.0, 0.0], [-4.01, -12.029, 0.0], [-0.005, 0.85, 38.166]], "species": ["Si", "Si", "Ta", "Ta", "Ta", "Si", "Ta", "Si", "Si", "Si", "Ta", "Si", "Si", "Si", "Si", "Si", "Si", "Ta", "Si", "Si", "Ta", "Si", "Si", "Si", "Si", "Ta", "Si", "Si", "Ta", "Ta", "As", "Ta", "Ta", "As", "As", "As", "As", "As", "Ga", "Ga", "Ga", "Ga", "Ga", "Ga", "As", "As", "As", "As", "As", "As", "Ga", "Ga", "Ga", "Ga", "Ga", "Ga", "As", "As", "As", "As", "As", "As", "Ga", "Ga", "Ga", "Ga", "Ga", "Ga", "As", "As", "As", "As", "As", "As", "Ga", "Ga", "Ga", "Ga", "Ga", "Ga", "As", "As", "As", "As", "As", "As", "Ga", "Ga", "Ga", "Ga", "Ga", "Ga", "As", "As", "As", "As", "As", "As", "Ga", "Ga", "Ga", "Ga", "Ga", "Ga", "As", "As", "As", "As", "As", "As", "Ga", "Ga", "Ga", "Ga", "Ga", "Ga", "As", "As", "As", "As", "As", "As", "Ga", "Ga", "Ga", "Ga", "Ga", "Ga", "As", "As", "As", "As", "As", "As", "Si", "Si", "Si", "Si", "Ta", "Ta", "Ta", "Ta", "Si", "Si", "Si", "Si", "Si", "Si", "Ta", "Ta", "Ta", "Ta", "Ta", "Ta", "Si", "Si", "Si", "Si", "Si", "Si", "Si", "Si", "Si", "Si", "Si", "Si", "Si", "Si", "Si", "Si", "Si", "Si", "Si", "Si", "Ta", "Ta", "Ta", "Ta", "Ta", "Si", "Si", "Si", "Si", "Si", "Ta", "Ta", "Ta", "Ta", "Ta", "Si", "Si", "Si", "Si", "Si"], "cartesian_positions_angstrom": [[-5.353, -10.128, -16.012], [-10.678, -9.999, -16.01], [-4.01, -7.655, -15.991], [-8.018, -10.064, -15.989], [-8.014, -0.442, -15.992], [-1.353, -2.907, -15.936], [-8.02, -5.249, -15.939], [-5.37, -5.314, -15.933], [-2.654, -5.192, -15.931], [-6.65, -2.788, -15.933], [-4.007, -2.854, -15.921], [-9.365, -7.732, -15.913], [-5.348, -0.502, -15.915], [-2.658, -0.367, -15.916], [-6.67, -7.596, -15.911], [-6.568, -10.059, -13.837], [-9.465, -10.064, -13.838], [-4.008, -10.069, -13.807], [-6.636, -5.337, -13.757], [-6.642, -0.398, -13.762], [-8.015, -2.809, -13.755], [-1.364, -0.409, -13.761], [-9.394, -5.36, -13.752], [-2.643, -7.676, -13.752], [-5.371, -7.687, -13.747], [-4.009, -5.285, -13.739], [-2.629, -2.756, -13.729], [-5.385, -2.788, -13.73], [-4.005, -0.352, -13.676], [-8.015, -7.752, -13.677], [-8.019, -10.052, -11.733], [-1.842, -4.014, -11.612], [-6.176, -4.02, -11.599], [-8.026, -6.102, -11.511], [-4.011, -2.01, -11.504], [-4.01, -10.033, -11.341], [-8.016, -1.983, -11.315], [-4.009, -5.788, -11.273], [-6.069, -10.045, -10.101], [-9.97, -10.04, -10.101], [-2.061, -1.91, -9.871], [-5.957, -1.909, -9.866], [-9.996, -6.129, -9.86], [-6.05, -6.135, -9.863], [-1.975, -4.02, -8.534], [-6.045, -4.023, -8.532], [-9.999, -8.119, -8.528], [-6.048, -11.955, -8.52], [-6.038, -8.123, -8.527], [-9.988, -11.952, -8.52], [-4.01, -4.032, -7.12], [-4.009, -12.01, -7.121], [-4.009, -8.045, -7.115], [-8.02, -3.987, -7.07], [-8.019, -8.017, -7.072], [-4.009, -0.006, -7.059], [-8.019, -6.007, -5.682], [-8.019, -1.978, -5.689], [-4.009, -6.033, -5.705], [-4.009, -2.03, -5.691], [-8.019, -10.024, -5.668], [-4.01, -10.029, -5.684], [-6.015, -10.024, -4.253], [-6.015, -6.015, -4.253], [-10.024, -10.024, -4.253], [-10.024, -6.015, -4.253], [-2.005, -2.005, -4.253], [-6.015, -2.005, -4.253], [-6.015, -8.019, -2.835], [-6.015, -4.01, -2.835], [-10.024, -8.019, -2.835], [-2.005, -4.01, -2.835], [-2.005, 0.0, -2.835], [-6.015, 0.0, -2.835], [-4.01, -12.029, -1.418], [-4.01, -8.019, -1.418], [-8.019, -12.029, -1.418], [-8.019, -8.019, -1.418], [-8.019, -4.01, -1.418], [-4.01, -4.01, -1.418], [-4.01, -10.024, 0.0], [-4.01, -6.015, 0.0], [-8.019, -10.024, 0.0], [-8.019, -6.015, 0.0], [-8.019, -2.005, 0.0], [-4.01, -2.005, 0.0], [-6.015, -2.005, 1.418], [-10.024, -10.024, 1.418], [-2.005, -2.005, 1.418], [-6.015, -10.024, 1.418], [-6.015, -6.015, 1.418], [-2.005, -6.015, 1.418], [-10.024, -12.029, 2.835], [-10.024, -8.019, 2.835], [-6.015, -12.029, 2.835], [-6.015, -8.019, 2.835], [-6.015, -4.01, 2.835], [-2.005, -4.01, 2.835], [-4.01, -4.01, 4.253], [-8.019, -12.029, 4.253], [-8.019, -4.01, 4.253], [-4.01, -12.029, 4.253], [-4.01, -8.019, 4.253], [-8.019, -8.019, 4.253], [-4.01, -2.005, 5.642], [-8.001, -10.025, 5.689], [-8.02, -2.005, 5.662], [-4.027, -10.022, 5.694], [-4.03, -6.014, 5.688], [-8.004, -6.018, 5.694], [-2.019, -1.966, 7.044], [-6.002, -2.035, 7.045], [-2.012, -6.005, 7.072], [-10.02, -10.026, 7.073], [-6.014, -6.022, 7.154], [-6.018, -10.009, 7.156], [-2.033, -3.953, 8.448], [-5.991, -0.051, 8.45], [-10.026, -8.015, 8.5], [-6.009, -3.975, 8.557], [-2.014, -0.03, 8.558], [-6.016, -8.016, 8.634], [-8.08, -3.918, 9.868], [-7.964, -0.09, 9.872], [-8.064, -12.031, 9.944], [-3.972, -3.999, 9.945], [-8.078, -7.934, 9.995], [-3.954, -8.097, 9.998], [-3.678, -10.208, 11.323], [-8.346, -5.825, 11.326], [-8.278, -10.002, 11.356], [-3.746, -6.025, 11.356], [-4.01, -2.0, 11.499], [-8.013, -2.007, 11.571], [-4.815, -10.373, 13.356], [-7.224, -5.64, 13.364], [-4.806, -5.504, 13.38], [-7.233, -10.515, 13.384], [-2.033, -5.65, 13.41], [-10.004, -10.375, 13.41], [-2.039, -0.895, 13.463], [-5.99, -3.101, 13.464], [-8.848, -3.294, 13.49], [-7.206, -0.696, 13.489], [-3.332, -3.348, 13.505], [-4.699, -0.645, 13.503], [-3.321, -8.083, 13.513], [-8.72, -7.938, 13.513], [-6.022, -8.011, 13.609], [-4.039, -6.796, 15.619], [-8.003, -9.227, 15.619], [-4.015, -1.998, 15.624], [-4.027, -11.61, 15.624], [-8.017, -4.412, 15.628], [-1.37, -2.065, 15.641], [-6.659, -1.926, 15.641], [-9.396, -6.859, 15.647], [-10.661, -9.16, 15.647], [-5.392, -4.422, 15.659], [-6.648, -11.598, 15.657], [-9.396, -11.637, 15.667], [-2.642, -4.383, 15.671], [-5.369, -9.286, 15.682], [-6.673, -6.734, 15.686], [-5.374, -11.572, 17.832], [-9.374, -9.148, 17.839], [-5.375, -6.746, 17.835], [-9.378, -4.34, 17.847], [-5.374, -1.934, 17.837], [-2.655, -2.06, 17.841], [-10.684, -11.683, 17.837], [-6.667, -9.274, 17.838], [-2.662, -6.864, 17.838], [-6.67, -4.455, 17.84], [-8.025, -1.999, 17.832], [-8.024, -11.625, 17.854], [-4.01, -9.213, 17.846], [-8.03, -6.807, 17.851], [-4.016, -4.399, 17.857], [-4.738, -0.805, 20.043], [-4.739, -10.425, 20.006], [-8.756, -8.0, 20.03], [-4.751, -5.596, 20.025], [-8.75, -3.196, 20.037], [-2.008, -0.797, 20.04], [-10.021, -10.43, 20.024], [-6.027, -8.004, 20.022], [-2.013, -5.604, 20.044], [-6.019, -3.202, 20.037], [-7.289, -0.808, 20.022], [-7.293, -10.43, 20.031], [-3.289, -8.004, 20.011], [-7.302, -5.598, 20.041], [-3.288, -3.195, 20.046]]}, "structure_relaxed_in_r2scan": {"lattice_angstrom": [[-8.019, 0.0, 0.0], [-4.01, -12.029, 0.0], [-0.008, 0.858, 38.186]], "species": ["Si", "Si", "Ta", "Ta", "Ta", "Si", "Ta", "Si", "Si", "Si", "Ta", "Si", "Si", "Si", "Si", "Si", "Si", "Ta", "Si", "Si", "Ta", "Si", "Si", "Si", "Si", "Ta", "Si", "Si", "Ta", "Ta", "As", "Ta", "Ta", "As", "As", "As", "As", "As", "Ga", "Ga", "Ga", "Ga", "Ga", "Ga", "As", "As", "As", "As", "As", "As", "Ga", "Ga", "Ga", "Ga", "Ga", "Ga", "As", "As", "As", "As", "As", "As", "Ga", "Ga", "Ga", "Ga", "Ga", "Ga", "As", "As", "As", "As", "As", "As", "Ga", "Ga", "Ga", "Ga", "Ga", "Ga", "As", "As", "As", "As", "As", "As", "Ga", "Ga", "Ga", "Ga", "Ga", "Ga", "As", "As", "As", "As", "As", "As", "Ga", "Ga", "Ga", "Ga", "Ga", "Ga", "As", "As", "As", "As", "As", "As", "Ga", "Ga", "Ga", "Ga", "Ga", "Ga", "As", "As", "As", "As", "As", "As", "Ga", "Ga", "Ga", "Ga", "Ga", "Ga", "As", "As", "As", "As", "As", "As", "Si", "Si", "Si", "Si", "Ta", "Ta", "Ta", "Ta", "Si", "Si", "Si", "Si", "Si", "Si", "Ta", "Ta", "Ta", "Ta", "Ta", "Ta", "Si", "Si", "Si", "Si", "Si", "Si", "Si", "Si", "Si", "Si", "Si", "Si", "Si", "Si", "Si", "Si", "Si", "Si", "Si", "Si", "Ta", "Ta", "Ta", "Ta", "Ta", "Si", "Si", "Si", "Si", "Si", "Ta", "Ta", "Ta", "Ta", "Ta", "Si", "Si", "Si", "Si", "Si"], "cartesian_positions_angstrom": [[-5.352, -10.141, -15.974], [-10.684, -10.002, -15.974], [-4.003, -7.651, -15.962], [-8.017, -10.065, -15.939], [-8.016, -0.457, -15.954], [-1.365, -2.94, -15.915], [-8.019, -5.269, -15.931], [-5.365, -5.326, -15.919], [-2.645, -5.182, -15.918], [-6.663, -2.796, -15.918], [-4.009, -2.862, -15.907], [-9.376, -7.739, -15.901], [-5.35, -0.497, -15.899], [-2.655, -0.364, -15.9], [-6.664, -7.613, -15.908], [-6.563, -10.038, -13.788], [-9.471, -10.082, -13.786], [-4.01, -10.064, -13.796], [-6.637, -5.315, -13.722], [-6.612, -0.401, -13.741], [-8.023, -2.816, -13.753], [-1.405, -0.453, -13.743], [-9.394, -5.362, -13.71], [-2.616, -7.636, -13.742], [-5.402, -7.688, -13.738], [-4.002, -5.267, -13.75], [-2.632, -2.774, -13.687], [-5.383, -2.822, -13.692], [-4.003, -0.377, -13.647], [-8.017, -7.732, -13.683], [-8.02, -10.086, -11.7], [-1.807, -4.032, -11.6], [-6.202, -4.036, -11.587], [-8.017, -6.111, -11.49], [-4.016, -2.007, -11.447], [-4.01, -10.026, -11.316], [-8.004, -1.928, -11.273], [-4.019, -5.837, -11.267], [-6.062, -10.026, -10.07], [-9.976, -10.052, -10.07], [-2.04, -1.898, -9.869], [-5.966, -1.908, -9.848], [-10.018, -6.139, -9.873], [-6.034, -6.132, -9.858], [-1.978, -4.014, -8.544], [-6.038, -4.015, -8.525], [-9.999, -8.113, -8.516], [-6.05, -11.95, -8.507], [-6.046, -8.106, -8.503], [-9.987, -11.958, -8.494], [-4.004, -4.031, -7.141], [-4.012, -12.011, -7.113], [-4.008, -8.042, -7.111], [-8.022, -3.98, -7.097], [-8.025, -8.006, -7.065], [-4.005, -0.007, -7.052], [-8.021, -5.991, -5.674], [-8.02, -1.985, -5.68], [-4.008, -6.023, -5.696], [-4.007, -2.034, -5.68], [-8.02, -10.019, -5.66], [-4.01, -10.026, -5.673], [-6.015, -10.024, -4.253], [-6.015, -6.015, -4.253], [-10.024, -10.024, -4.253], [-10.024, -6.015, -4.253], [-2.005, -2.005, -4.253], [-6.015, -2.005, -4.253], [-6.015, -8.019, -2.835], [-6.015, -4.01, -2.835], [-10.024, -8.019, -2.835], [-2.005, -4.01, -2.835], [-2.005, 0.0, -2.835], [-6.015, 0.0, -2.835], [-4.01, -12.029, -1.418], [-4.01, -8.019, -1.418], [-8.019, -12.029, -1.418], [-8.019, -8.019, -1.418], [-8.019, -4.01, -1.418], [-4.01, -4.01, -1.418], [-4.01, -10.024, 0.0], [-4.01, -6.015, 0.0], [-8.019, -10.024, 0.0], [-8.019, -6.015, 0.0], [-8.019, -2.005, 0.0], [-4.01, -2.005, 0.0], [-6.015, -2.005, 1.418], [-10.024, -10.024, 1.418], [-2.005, -2.005, 1.418], [-6.015, -10.024, 1.418], [-6.015, -6.015, 1.418], [-2.005, -6.015, 1.418], [-10.024, -12.029, 2.835], [-10.024, -8.019, 2.835], [-6.015, -12.029, 2.835], [-6.015, -8.019, 2.835], [-6.015, -4.01, 2.835], [-2.005, -4.01, 2.835], [-4.01, -4.01, 4.253], [-8.019, -12.029, 4.253], [-8.019, -4.01, 4.253], [-4.01, -12.029, 4.253], [-4.01, -8.019, 4.253], [-8.019, -8.019, 4.253], [-4.012, -2.005, 5.628], [-8.01, -10.027, 5.674], [-8.022, -2.005, 5.662], [-4.026, -10.021, 5.687], [-4.023, -6.012, 5.673], [-8.007, -6.017, 5.687], [-2.03, -1.974, 7.047], [-5.994, -2.035, 7.046], [-2.014, -6.016, 7.082], [-10.02, -10.02, 7.082], [-6.006, -6.023, 7.141], [-6.026, -10.016, 7.141], [-2.037, -3.958, 8.448], [-5.989, -0.05, 8.447], [-10.028, -8.018, 8.509], [-5.968, -3.98, 8.537], [-2.056, -0.029, 8.539], [-6.018, -8.019, 8.598], [-8.046, -3.93, 9.827], [-7.998, -0.078, 9.83], [-8.081, -12.009, 9.994], [-3.956, -4.022, 9.998], [-8.056, -7.901, 9.994], [-3.98, -8.134, 9.996], [-3.687, -10.231, 11.309], [-8.354, -5.804, 11.307], [-8.258, -9.937, 11.346], [-3.786, -6.097, 11.349], [-4.012, -1.998, 11.494], [-8.02, -2.007, 11.629], [-4.863, -10.394, 13.319], [-7.176, -5.632, 13.316], [-4.799, -5.53, 13.383], [-7.242, -10.5, 13.381], [-2.048, -5.655, 13.429], [-9.994, -10.374, 13.431], [-2.066, -0.893, 13.542], [-5.965, -3.109, 13.545], [-8.921, -3.312, 13.461], [-7.133, -0.69, 13.463], [-3.342, -3.35, 13.505], [-4.69, -0.65, 13.503], [-3.344, -8.085, 13.499], [-8.698, -7.943, 13.496], [-6.022, -8.014, 13.656], [-4.042, -6.806, 15.64], [-7.997, -9.22, 15.638], [-4.015, -1.999, 15.642], [-4.038, -11.624, 15.604], [-8.002, -4.402, 15.604], [-1.364, -2.066, 15.651], [-6.667, -1.93, 15.652], [-9.397, -6.871, 15.634], [-10.66, -9.154, 15.635], [-5.374, -4.445, 15.673], [-6.667, -11.582, 15.671], [-9.406, -11.645, 15.675], [-2.632, -4.383, 15.674], [-5.372, -9.29, 15.705], [-6.669, -6.736, 15.706], [-5.381, -11.579, 17.846], [-9.383, -9.155, 17.856], [-5.38, -6.751, 17.86], [-9.374, -4.357, 17.856], [-5.379, -1.94, 17.866], [-2.65, -2.058, 17.865], [-10.685, -11.672, 17.85], [-6.663, -9.278, 17.862], [-2.652, -6.864, 17.854], [-6.663, -4.448, 17.852], [-8.023, -1.999, 17.85], [-8.03, -11.622, 17.884], [-4.005, -9.218, 17.871], [-8.036, -6.807, 17.871], [-4.01, -4.407, 17.884], [-4.738, -0.79, 20.074], [-4.746, -10.425, 20.042], [-8.753, -8.009, 20.055], [-4.748, -5.603, 20.053], [-8.752, -3.19, 20.06], [-2.012, -0.797, 20.076], [-10.026, -10.42, 20.059], [-6.027, -8.012, 20.052], [-2.013, -5.604, 20.077], [-6.02, -3.199, 20.081], [-7.298, -0.803, 20.054], [-7.298, -10.42, 20.058], [-3.284, -8.009, 20.044], [-7.301, -5.614, 20.062], [-3.288, -3.205, 20.066]]}}, {"contact_face": "(10-10)", "contact_strains_percent": [4.2, -1.5], "area_angstrom2": 96.5, "formula": "As54Ga48Si59Ta33", "electron_barrier_eV": 0.48, "hole_barrier_eV": 0.74, "interface_energy_J_per_m2": 1.47, "k_mesh": [4, 2, 1], "largest_force_eV_per_angstrom": 0.04, "relaxation_settled": true, "thickest_mixed_layer_angstrom": 0.0, "contact_atoms": 92, "contact_atoms_over_3.6_angstrom_from_the_semiconductors": 57, "structure_from_the_learned_potential": {"lattice_angstrom": [[8.019, 0.0, 0.0], [0.0, 12.029, 0.0], [3.371, 2.017, 38.411]], "species": ["Ta", "Ta", "Ta", "Si", "Si", "Si", "Si", "Si", "Si", "Si", "Si", "Si", "Ta", "Ta", "Ta", "Ta", "Ta", "Ta", "Si", "Si", "As", "As", "As", "As", "As", "As", "Ga", "Ga", "Ga", "Ga", "Ga", "Ga", "As", "As", "As", "As", "As", "As", "Ga", "Ga", "Ga", "Ga", "Ga", "Ga", "As", "As", "As", "As", "As", "As", "Ga", "Ga", "Ga", "Ga", "Ga", "Ga", "As", "As", "As", "As", "As", "As", "Ga", "Ga", "Ga", "Ga", "Ga", "Ga", "As", "As", "As", "As", "As", "As", "Ga", "Ga", "Ga", "Ga", "Ga", "Ga", "As", "As", "As", "As", "As", "As", "Ga", "Ga", "Ga", "Ga", "Ga", "Ga", "As", "As", "As", "As", "As", "As", "Ga", "Ga", "Ga", "Ga", "Ga", "Ga", "As", "As", "As", "As", "As", "As", "Ga", "Ga", "Ga", "Ga", "Ga", "Ga", "As", "As", "As", "As", "As", "As", "Si", "Si", "Si", "Ta", "Ta", "Ta", "Ta", "Ta", "Ta", "Si", "Si", "Si", "Si", "Si", "Si", "Si", "Si", "Si", "Ta", "Ta", "Ta", "Si", "Si", "Si", "Si", "Si", "Si", "Si", "Si", "Si", "Ta", "Ta", "Ta", "Ta", "Ta", "Ta", "Si", "Si", "Si", "Si", "Si", "Si", "Si", "Si", "Si", "Ta", "Ta", "Ta", "Si", "Si", "Si", "Si", "Si", "Si", "Si", "Si", "Si", "Ta", "Ta", "Ta", "Ta", "Ta", "Ta", "Si", "Si", "Si", "Si", "Si", "Si", "Si", "Si", "Si"], "cartesian_positions_angstrom": [[3.323, 12.016, -15.217], [0.655, 4.01, -15.22], [5.998, 8.012, -15.153], [4.405, 2.36, -14.667], [7.59, 1.643, -14.664], [4.902, 5.638, -14.504], [7.097, 10.391, -14.502], [2.206, 9.69, -14.484], [1.774, 6.338, -14.49], [4.69, 10.041, -13.987], [7.308, 5.981, -13.98], [1.99, 2.0, -13.949], [6.187, 3.509, -13.267], [5.804, 0.485, -13.269], [3.533, 7.744, -13.214], [0.445, 8.277, -13.213], [0.803, 11.792, -13.214], [3.174, 4.237, -13.216], [3.297, 11.926, -12.51], [0.676, 4.101, -12.507], [4.134, 2.173, -11.567], [7.89, 1.824, -11.56], [3.961, 9.787, -11.382], [0.059, 6.242, -11.372], [3.953, 5.969, -11.336], [0.063, 10.052, -11.33], [2.003, 2.002, -10.032], [6.009, 6.039, -9.99], [6.026, 9.987, -9.989], [6.009, 1.999, -9.911], [1.981, 9.939, -9.847], [2.036, 6.086, -9.846], [2.03, 0.006, -8.561], [1.986, 3.992, -8.556], [5.986, 11.999, -8.546], [6.046, 4.028, -8.545], [6.014, 8.014, -8.524], [2.009, 8.013, -8.387], [8.019, 0.004, -7.136], [4.014, 4.002, -7.133], [4.005, 0.015, -7.091], [0.008, 3.99, -7.091], [4.043, 8.02, -7.049], [7.989, 8.016, -7.053], [4.013, 2.016, -5.683], [4.016, 5.993, -5.677], [4.014, 10.038, -5.667], [8.017, 1.988, -5.683], [8.016, 5.997, -5.668], [8.014, 10.041, -5.679], [6.015, 10.024, -4.253], [6.015, 2.005, -4.253], [6.015, 6.015, -4.253], [2.005, 10.024, -4.253], [2.005, 2.005, -4.253], [2.005, 6.015, -4.253], [6.015, 0.0, -2.835], [6.015, 4.01, -2.835], [6.015, 8.019, -2.835], [2.005, 12.029, -2.835], [2.005, 4.01, -2.835], [2.005, 8.019, -2.835], [0.0, 8.019, -1.418], [0.0, 0.0, -1.418], [0.0, 4.01, -1.418], [4.01, 8.019, -1.418], [4.01, 0.0, -1.418], [4.01, 4.01, -1.418], [0.0, 10.024, 0.0], [0.0, 2.005, 0.0], [0.0, 6.015, 0.0], [4.01, 10.024, 0.0], [4.01, 2.005, 0.0], [4.01, 6.015, 0.0], [2.005, 6.015, 1.418], [2.005, 10.024, 1.418], [2.005, 2.005, 1.418], [6.015, 6.015, 1.418], [6.015, 10.024, 1.418], [6.015, 2.005, 1.418], [2.005, 8.019, 2.835], [2.005, 12.029, 2.835], [2.005, 4.01, 2.835], [6.015, 8.019, 2.835], [6.015, 12.029, 2.835], [6.015, 4.01, 2.835], [4.01, 4.01, 4.253], [4.01, 8.019, 4.253], [4.01, 0.0, 4.253], [8.019, 4.01, 4.253], [8.019, 8.019, 4.253], [8.019, 0.0, 4.253], [4.006, 6.014, 5.691], [3.989, 10.011, 5.663], [4.031, 2.017, 5.663], [8.015, 6.014, 5.707], [8.026, 10.003, 5.677], [8.014, 2.025, 5.678], [5.996, 9.992, 7.046], [2.024, 2.048, 7.048], [2.006, 9.934, 7.104], [6.013, 2.106, 7.105], [2.008, 6.048, 7.131], [6.0, 5.986, 7.133], [6.033, 0.022, 8.396], [1.999, 12.013, 8.396], [5.889, 8.017, 8.499], [2.115, 4.02, 8.501], [1.941, 8.014, 8.668], [6.069, 4.022, 8.671], [4.017, 12.03, 9.726], [0.006, 0.005, 9.798], [7.821, 7.954, 10.002], [0.186, 4.08, 10.015], [3.992, 7.859, 10.118], [4.015, 4.167, 10.122], [7.253, 10.11, 11.327], [0.8, 1.917, 11.332], [3.716, 10.205, 11.397], [4.329, 1.815, 11.402], [1.544, 5.834, 11.48], [6.504, 6.209, 11.481], [4.026, 6.028, 11.965], [1.408, 10.08, 12.426], [6.641, 1.943, 12.423], [2.912, 3.669, 12.876], [5.142, 8.377, 12.892], [7.833, 4.314, 12.909], [0.212, 7.72, 12.92], [5.534, 11.617, 12.984], [2.516, 0.407, 12.985], [5.356, 4.011, 13.717], [2.692, 8.031, 13.729], [0.013, 0.003, 13.828], [1.516, 5.755, 14.335], [1.192, 2.303, 14.348], [6.535, 6.279, 14.341], [6.864, 9.73, 14.358], [4.208, 1.741, 14.395], [3.842, 10.294, 14.404], [4.024, 6.02, 14.966], [6.699, 2.006, 15.054], [1.349, 10.029, 15.06], [7.781, 4.378, 15.636], [2.434, 0.38, 15.657], [5.111, 8.372, 15.629], [2.941, 3.668, 15.621], [5.616, 11.658, 15.661], [0.273, 7.659, 15.643], [2.698, 8.012, 16.309], [5.356, 4.026, 16.299], [0.016, 0.002, 16.356], [1.57, 5.695, 17.029], [4.243, 1.687, 17.053], [6.909, 9.692, 17.051], [6.481, 6.345, 17.035], [1.138, 2.344, 17.038], [3.806, 10.345, 17.063], [4.023, 6.02, 17.786], [6.698, 2.007, 17.825], [1.346, 10.025, 17.838], [0.193, 7.749, 18.437], [2.866, 3.748, 18.412], [5.536, 11.758, 18.45], [7.855, 4.288, 18.42], [2.512, 0.275, 18.448], [5.181, 8.288, 18.438], [2.688, 8.024, 19.113], [5.358, 4.017, 19.094], [0.014, 0.003, 19.122], [6.454, 6.39, 19.732], [1.103, 2.381, 19.725], [3.776, 10.398, 19.755], [1.601, 5.654, 19.724], [4.27, 1.641, 19.741], [6.946, 9.658, 19.75], [1.352, 10.027, 20.458], [4.03, 6.017, 20.411], [6.697, 2.013, 20.422], [0.231, 7.703, 21.14], [2.911, 3.688, 21.092], [5.575, 11.714, 21.149], [5.143, 8.342, 21.145], [7.811, 4.344, 21.093], [2.469, 0.324, 21.146], [2.685, 8.021, 21.907], [5.359, 4.014, 21.908], [0.011, 0.005, 21.903], [6.855, 9.755, 22.539], [1.528, 5.755, 22.499], [4.197, 1.739, 22.516], [6.522, 6.29, 22.513], [1.175, 2.274, 22.501], [3.864, 10.297, 22.541]]}, "structure_relaxed_in_r2scan": {"lattice_angstrom": [[8.019, 0.0, 0.0], [0.0, 12.029, 0.0], [3.361, 2.012, 38.468]], "species": ["Ta", "Ta", "Ta", "Si", "Si", "Si", "Si", "Si", "Si", "Si", "Si", "Si", "Ta", "Ta", "Ta", "Ta", "Ta", "Ta", "Si", "Si", "As", "As", "As", "As", "As", "As", "Ga", "Ga", "Ga", "Ga", "Ga", "Ga", "As", "As", "As", "As", "As", "As", "Ga", "Ga", "Ga", "Ga", "Ga", "Ga", "As", "As", "As", "As", "As", "As", "Ga", "Ga", "Ga", "Ga", "Ga", "Ga", "As", "As", "As", "As", "As", "As", "Ga", "Ga", "Ga", "Ga", "Ga", "Ga", "As", "As", "As", "As", "As", "As", "Ga", "Ga", "Ga", "Ga", "Ga", "Ga", "As", "As", "As", "As", "As", "As", "Ga", "Ga", "Ga", "Ga", "Ga", "Ga", "As", "As", "As", "As", "As", "As", "Ga", "Ga", "Ga", "Ga", "Ga", "Ga", "As", "As", "As", "As", "As", "As", "Ga", "Ga", "Ga", "Ga", "Ga", "Ga", "As", "As", "As", "As", "As", "As", "Si", "Si", "Si", "Ta", "Ta", "Ta", "Ta", "Ta", "Ta", "Si", "Si", "Si", "Si", "Si", "Si", "Si", "Si", "Si", "Ta", "Ta", "Ta", "Si", "Si", "Si", "Si", "Si", "Si", "Si", "Si", "Si", "Ta", "Ta", "Ta", "Ta", "Ta", "Ta", "Si", "Si", "Si", "Si", "Si", "Si", "Si", "Si", "Si", "Ta", "Ta", "Ta", "Si", "Si", "Si", "Si", "Si", "Si", "Si", "Si", "Si", "Ta", "Ta", "Ta", "Ta", "Ta", "Ta", "Si", "Si", "Si", "Si", "Si", "Si", "Si", "Si", "Si"], "cartesian_positions_angstrom": [[3.326, 12.008, -15.236], [0.667, 4.023, -15.238], [6.005, 8.013, -15.158], [4.393, 2.346, -14.662], [7.62, 1.659, -14.659], [4.935, 5.638, -14.514], [7.078, 10.388, -14.507], [2.21, 9.675, -14.47], [1.783, 6.355, -14.471], [4.682, 10.024, -14.007], [7.329, 6.006, -14.007], [1.996, 2.001, -13.962], [6.192, 3.512, -13.268], [5.821, 0.489, -13.268], [3.591, 7.732, -13.233], [0.403, 8.297, -13.23], [0.806, 11.784, -13.236], [3.186, 4.25, -13.239], [3.275, 11.969, -12.511], [0.716, 4.065, -12.508], [4.143, 2.202, -11.552], [7.879, 1.803, -11.55], [3.976, 9.79, -11.39], [0.032, 6.244, -11.386], [3.911, 5.962, -11.324], [0.096, 10.067, -11.322], [2.002, 2.006, -10.04], [5.978, 6.042, -10.007], [6.048, 9.992, -10.006], [6.011, 2.004, -9.888], [2.008, 9.966, -9.839], [2.001, 6.071, -9.838], [2.03, 0.018, -8.541], [1.979, 3.991, -8.538], [5.988, 11.991, -8.537], [6.039, 4.044, -8.536], [6.013, 8.017, -8.531], [2.006, 8.019, -8.388], [8.02, 0.001, -7.131], [4.008, 4.006, -7.129], [4.009, 0.013, -7.086], [-0.001, 3.994, -7.085], [4.044, 8.018, -7.059], [7.985, 8.019, -7.06], [4.014, 2.018, -5.676], [4.016, 5.998, -5.673], [4.012, 10.034, -5.664], [8.014, 1.99, -5.676], [8.016, 6.004, -5.664], [8.013, 10.039, -5.674], [6.015, 10.024, -4.253], [6.015, 2.005, -4.253], [6.015, 6.015, -4.253], [2.005, 10.024, -4.253], [2.005, 2.005, -4.253], [2.005, 6.015, -4.253], [6.015, 0.0, -2.835], [6.015, 4.01, -2.835], [6.015, 8.019, -2.835], [2.005, 12.029, -2.835], [2.005, 4.01, -2.835], [2.005, 8.019, -2.835], [0.0, 8.019, -1.418], [0.0, 0.0, -1.418], [0.0, 4.01, -1.418], [4.01, 8.019, -1.418], [4.01, 0.0, -1.418], [4.01, 4.01, -1.418], [0.0, 10.024, 0.0], [0.0, 2.005, 0.0], [0.0, 6.015, 0.0], [4.01, 10.024, 0.0], [4.01, 2.005, 0.0], [4.01, 6.015, 0.0], [2.005, 6.015, 1.418], [2.005, 10.024, 1.418], [2.005, 2.005, 1.418], [6.015, 6.015, 1.418], [6.015, 10.024, 1.418], [6.015, 2.005, 1.418], [2.005, 8.019, 2.835], [2.005, 12.029, 2.835], [2.005, 4.01, 2.835], [6.015, 8.019, 2.835], [6.015, 12.029, 2.835], [6.015, 4.01, 2.835], [4.01, 4.01, 4.253], [4.01, 8.019, 4.253], [4.01, 0.0, 4.253], [8.019, 4.01, 4.253], [8.019, 8.019, 4.253], [8.019, 0.0, 4.253], [4.011, 6.015, 5.692], [3.994, 10.011, 5.651], [4.027, 2.019, 5.652], [8.02, 6.015, 5.695], [8.021, 10.005, 5.666], [8.02, 2.024, 5.666], [5.998, 9.967, 7.046], [2.024, 2.065, 7.048], [2.008, 9.936, 7.084], [6.015, 2.095, 7.084], [2.007, 6.043, 7.132], [6.015, 5.99, 7.132], [6.025, 0.013, 8.358], [2.001, 12.018, 8.358], [5.908, 8.008, 8.522], [2.115, 4.026, 8.523], [1.942, 8.02, 8.641], [6.082, 4.013, 8.64], [4.013, 12.031, 9.705], [0.004, 0.002, 9.752], [7.86, 7.991, 10.027], [0.164, 4.044, 10.027], [3.963, 7.781, 10.102], [4.062, 4.253, 10.102], [7.281, 10.193, 11.318], [0.753, 1.838, 11.314], [3.767, 10.215, 11.381], [4.268, 1.822, 11.377], [1.536, 5.834, 11.493], [6.497, 6.204, 11.49], [4.019, 6.019, 11.923], [1.418, 10.102, 12.465], [6.616, 1.935, 12.456], [2.881, 3.724, 12.908], [5.154, 8.315, 12.913], [7.839, 4.31, 12.919], [0.194, 7.724, 12.924], [5.504, 11.615, 12.976], [2.534, 0.419, 12.972], [5.346, 4.015, 13.729], [2.689, 8.025, 13.738], [0.01, 0.002, 13.795], [1.518, 5.772, 14.321], [1.186, 2.288, 14.322], [6.518, 6.265, 14.326], [6.852, 9.748, 14.332], [4.2, 1.75, 14.381], [3.839, 10.286, 14.387], [4.017, 6.019, 15.017], [6.702, 2.018, 15.09], [1.338, 10.014, 15.1], [7.781, 4.368, 15.646], [2.442, 0.37, 15.641], [5.114, 8.368, 15.636], [2.925, 3.666, 15.63], [5.594, 11.665, 15.645], [0.256, 7.668, 15.651], [2.693, 8.019, 16.341], [5.346, 4.018, 16.331], [0.008, 0.001, 16.362], [1.568, 5.694, 17.027], [4.232, 1.697, 17.05], [6.904, 9.704, 17.048], [6.472, 6.345, 17.03], [1.129, 2.328, 17.036], [3.811, 10.332, 17.059], [4.02, 6.021, 17.83], [6.693, 2.0, 17.846], [1.344, 10.03, 17.853], [0.189, 7.743, 18.458], [2.862, 3.739, 18.424], [5.527, 11.754, 18.468], [7.848, 4.292, 18.43], [2.513, 0.279, 18.466], [5.183, 8.296, 18.457], [2.688, 8.028, 19.146], [5.354, 4.01, 19.136], [0.008, 0.0, 19.15], [6.45, 6.376, 19.756], [1.102, 2.374, 19.749], [3.774, 10.391, 19.784], [1.593, 5.656, 19.744], [4.262, 1.646, 19.768], [6.938, 9.663, 19.775], [1.345, 10.026, 20.482], [4.019, 6.019, 20.444], [6.696, 2.005, 20.45], [0.218, 7.706, 21.166], [2.909, 3.695, 21.128], [5.569, 11.725, 21.178], [5.144, 8.325, 21.174], [7.809, 4.332, 21.125], [2.474, 0.318, 21.173], [2.682, 8.016, 21.937], [5.359, 4.011, 21.942], [0.01, 0.008, 21.934], [6.84, 9.748, 22.591], [1.516, 5.725, 22.558], [4.182, 1.721, 22.577], [6.531, 6.304, 22.574], [1.18, 2.3, 22.559], [3.874, 10.304, 22.594]]}}, {"contact_face": "(10-10)", "contact_strains_percent": [4.2, -1.5], "area_angstrom2": 96.5, "formula": "As48Ga44Si67Ta36", "electron_barrier_eV": 0.67, "hole_barrier_eV": 0.56, "interface_energy_J_per_m2": 1.65, "k_mesh": [4, 2, 1], "largest_force_eV_per_angstrom": 0.067, "relaxation_settled": true, "thickest_mixed_layer_angstrom": 0.0, "contact_atoms": 103, "contact_atoms_over_3.6_angstrom_from_the_semiconductors": 70, "structure_from_the_learned_potential": {"lattice_angstrom": [[8.019, 0.0, 0.0], [0.0, 12.029, 0.0], [0.506, 0.077, 37.625]], "species": ["Si", "Si", "Si", "Ta", "Ta", "Ta", "Ta", "Ta", "Ta", "Si", "Si", "Si", "Si", "Si", "Si", "Si", "Si", "Si", "Ta", "Ta", "Ta", "Si", "Ga", "Ga", "As", "As", "As", "As", "As", "As", "Ga", "Ga", "Ga", "Ga", "Ga", "Ga", "As", "As", "As", "As", "As", "As", "Ga", "Ga", "Ga", "Ga", "Ga", "Ga", "As", "As", "As", "As", "As", "As", "Ga", "Ga", "Ga", "Ga", "Ga", "Ga", "As", "As", "As", "As", "As", "As", "Ga", "Ga", "Ga", "Ga", "Ga", "Ga", "As", "As", "As", "As", "As", "As", "Ga", "Ga", "Ga", "Ga", "Ga", "Ga", "As", "As", "As", "As", "As", "As", "Ga", "Ga", "Ga", "Ga", "Ga", "Ga", "As", "As", "As", "As", "As", "As", "Ga", "Ga", "Ga", "Ga", "Ga", "Ga", "As", "As", "As", "As", "As", "As", "Si", "Si", "Si", "Ta", "Ta", "Ta", "Ta", "Ta", "Ta", "Si", "Si", "Si", "Si", "Si", "Si", "Si", "Si", "Si", "Ta", "Ta", "Ta", "Si", "Si", "Si", "Si", "Si", "Si", "Si", "Si", "Si", "Ta", "Ta", "Ta", "Ta", "Ta", "Ta", "Si", "Si", "Si", "Si", "Si", "Si", "Si", "Si", "Si", "Ta", "Ta", "Ta", "Si", "Si", "Si", "Si", "Si", "Si", "Si", "Si", "Si", "Ta", "Ta", "Ta", "Ta", "Ta", "Ta", "Si", "Si", "Si", "Si", "Si", "Si", "Si", "Si", "Si", "Ta", "Ta", "Ta", "Si", "Si", "Si", "Si", "Si", "Si"], "cartesian_positions_angstrom": [[6.145, 2.027, -13.195], [3.467, 10.05, -13.172], [0.76, 6.037, -13.162], [3.23, 5.701, -12.397], [1.035, 10.384, -12.389], [3.717, 2.336, -12.373], [5.907, 9.719, -12.345], [0.572, 1.719, -12.361], [6.309, 6.352, -12.317], [2.097, 8.023, -11.77], [4.745, 12.039, -11.569], [7.522, 4.046, -11.552], [7.194, 11.765, -11.166], [5.06, 4.267, -11.155], [1.946, 3.785, -11.12], [7.733, 8.31, -11.096], [4.471, 7.792, -11.104], [2.359, 0.327, -11.086], [6.151, 2.005, -10.448], [3.162, 9.978, -10.437], [0.954, 6.103, -10.417], [6.522, 6.113, -9.669], [5.792, 9.878, -9.622], [0.72, 1.917, -9.516], [2.053, 8.019, -8.73], [1.806, 4.14, -8.629], [2.13, 11.856, -8.619], [5.882, 3.982, -8.582], [6.1, 0.1, -8.531], [6.048, 7.915, -8.2], [3.865, 4.034, -7.164], [4.064, 0.038, -7.099], [3.883, 7.953, -7.065], [0.059, 11.984, -7.098], [0.187, 8.055, -7.078], [7.898, 4.012, -7.076], [3.992, 2.039, -5.704], [3.974, 5.975, -5.659], [4.001, 10.021, -5.701], [8.035, 1.985, -5.697], [8.039, 6.027, -5.675], [8.048, 10.022, -5.649], [6.015, 10.024, -4.253], [6.015, 2.005, -4.253], [6.015, 6.015, -4.253], [2.005, 10.024, -4.253], [2.005, 2.005, -4.253], [2.005, 6.015, -4.253], [6.015, 0.0, -2.835], [6.015, 4.01, -2.835], [6.015, 8.019, -2.835], [2.005, 12.029, -2.835], [2.005, 4.01, -2.835], [2.005, 8.019, -2.835], [0.0, 8.019, -1.418], [0.0, 0.0, -1.418], [0.0, 4.01, -1.418], [4.01, 8.019, -1.418], [4.01, 0.0, -1.418], [4.01, 4.01, -1.418], [0.0, 10.024, 0.0], [0.0, 2.005, 0.0], [0.0, 6.015, 0.0], [4.01, 10.024, 0.0], [4.01, 2.005, 0.0], [4.01, 6.015, 0.0], [2.005, 6.015, 1.418], [2.005, 10.024, 1.418], [2.005, 2.005, 1.418], [6.015, 6.015, 1.418], [6.015, 10.024, 1.418], [6.015, 2.005, 1.418], [2.005, 8.019, 2.835], [2.005, 12.029, 2.835], [2.005, 4.01, 2.835], [6.015, 8.019, 2.835], [6.015, 12.029, 2.835], [6.015, 4.01, 2.835], [4.01, 4.01, 4.253], [4.01, 8.019, 4.253], [4.01, 0.0, 4.253], [8.019, 4.01, 4.253], [8.019, 8.019, 4.253], [8.019, 0.0, 4.253], [3.984, 6.019, 5.688], [3.993, 10.027, 5.691], [4.048, 1.993, 5.654], [8.018, 6.037, 5.672], [8.011, 10.025, 5.677], [8.027, 1.984, 5.666], [2.042, 1.947, 7.034], [6.009, 6.069, 7.074], [6.032, 1.94, 7.104], [1.976, 6.108, 7.127], [6.015, 10.07, 7.108], [1.973, 10.005, 7.128], [1.993, 3.987, 8.396], [6.124, 4.006, 8.435], [5.882, 8.062, 8.506], [2.087, 12.026, 8.514], [5.97, 0.005, 8.635], [2.025, 8.046, 8.666], [4.047, 4.035, 9.65], [7.908, 8.164, 9.886], [0.09, 3.696, 9.885], [0.056, 11.936, 9.923], [3.928, 11.326, 10.109], [4.073, 8.811, 10.133], [3.619, 5.629, 11.532], [6.455, 9.715, 11.52], [6.976, 6.468, 11.531], [0.998, 1.753, 11.524], [1.544, 10.47, 11.55], [4.358, 2.538, 11.576], [5.316, 0.287, 12.197], [7.99, 4.298, 12.218], [2.642, 7.889, 12.221], [2.856, 0.42, 12.904], [7.727, 11.83, 12.913], [5.106, 7.768, 12.926], [0.238, 8.427, 12.954], [2.42, 3.749, 13.057], [5.515, 4.462, 13.071], [3.983, 10.112, 13.67], [6.649, 2.133, 13.715], [1.31, 6.088, 13.748], [6.409, 9.737, 14.366], [1.547, 10.511, 14.368], [1.05, 1.715, 14.387], [6.901, 6.511, 14.416], [3.726, 5.716, 14.452], [4.222, 2.505, 14.46], [5.307, 0.1, 14.982], [2.643, 8.112, 14.995], [7.977, 4.107, 15.02], [5.495, 4.388, 15.731], [0.158, 8.399, 15.69], [2.82, 0.368, 15.659], [5.129, 7.853, 15.674], [7.791, 11.854, 15.674], [2.445, 3.83, 15.726], [1.294, 6.117, 16.295], [3.972, 10.127, 16.242], [6.647, 2.096, 16.281], [6.866, 6.446, 17.095], [1.52, 10.45, 17.07], [4.198, 2.424, 17.108], [6.424, 9.795, 17.073], [1.08, 1.766, 17.083], [3.742, 5.788, 17.108], [7.979, 4.104, 17.788], [2.636, 8.125, 17.77], [5.306, 0.091, 17.767], [5.056, 7.755, 18.47], [7.732, 11.758, 18.463], [2.384, 3.737, 18.482], [0.208, 8.49, 18.47], [2.885, 0.461, 18.466], [5.555, 4.48, 18.485], [1.295, 6.112, 19.099], [3.971, 10.121, 19.09], [6.644, 2.097, 19.094], [6.821, 6.39, 19.785], [1.475, 10.4, 19.769], [4.15, 2.378, 19.784], [6.463, 9.852, 19.776], [1.118, 1.829, 19.778], [3.79, 5.844, 19.786], [2.631, 8.123, 20.374], [5.307, 0.098, 20.381], [7.976, 4.108, 20.392], [0.178, 8.444, 21.17], [2.856, 0.424, 21.165], [5.526, 4.435, 21.17], [7.759, 11.795, 21.164], [2.409, 3.777, 21.172], [5.084, 7.79, 21.17], [1.285, 6.108, 21.862], [3.967, 10.122, 21.853], [6.643, 2.1, 21.849], [6.385, 9.76, 22.564], [1.042, 1.732, 22.559], [3.702, 5.749, 22.554], [1.556, 10.493, 22.552], [4.23, 2.473, 22.558], [6.888, 6.475, 22.57], [2.614, 8.118, 23.152], [5.291, 0.095, 23.184], [7.99, 4.103, 23.196], [0.119, 8.39, 23.868], [2.798, 0.392, 23.843], [5.491, 4.388, 23.841], [7.782, 11.847, 23.842], [2.472, 3.817, 23.841], [5.117, 7.854, 23.861]]}, "structure_relaxed_in_r2scan": {"lattice_angstrom": [[8.019, 0.0, 0.0], [0.0, 12.029, 0.0], [0.509, 0.058, 37.686]], "species": ["Si", "Si", "Si", "Ta", "Ta", "Ta", "Ta", "Ta", "Ta", "Si", "Si", "Si", "Si", "Si", "Si", "Si", "Si", "Si", "Ta", "Ta", "Ta", "Si", "Ga", "Ga", "As", "As", "As", "As", "As", "As", "Ga", "Ga", "Ga", "Ga", "Ga", "Ga", "As", "As", "As", "As", "As", "As", "Ga", "Ga", "Ga", "Ga", "Ga", "Ga", "As", "As", "As", "As", "As", "As", "Ga", "Ga", "Ga", "Ga", "Ga", "Ga", "As", "As", "As", "As", "As", "As", "Ga", "Ga", "Ga", "Ga", "Ga", "Ga", "As", "As", "As", "As", "As", "As", "Ga", "Ga", "Ga", "Ga", "Ga", "Ga", "As", "As", "As", "As", "As", "As", "Ga", "Ga", "Ga", "Ga", "Ga", "Ga", "As", "As", "As", "As", "As", "As", "Ga", "Ga", "Ga", "Ga", "Ga", "Ga", "As", "As", "As", "As", "As", "As", "Si", "Si", "Si", "Ta", "Ta", "Ta", "Ta", "Ta", "Ta", "Si", "Si", "Si", "Si", "Si", "Si", "Si", "Si", "Si", "Ta", "Ta", "Ta", "Si", "Si", "Si", "Si", "Si", "Si", "Si", "Si", "Si", "Ta", "Ta", "Ta", "Ta", "Ta", "Ta", "Si", "Si", "Si", "Si", "Si", "Si", "Si", "Si", "Si", "Ta", "Ta", "Ta", "Si", "Si", "Si", "Si", "Si", "Si", "Si", "Si", "Si", "Ta", "Ta", "Ta", "Ta", "Ta", "Ta", "Si", "Si", "Si", "Si", "Si", "Si", "Si", "Si", "Si", "Ta", "Ta", "Ta", "Si", "Si", "Si", "Si", "Si", "Si"], "cartesian_positions_angstrom": [[6.163, 2.032, -13.214], [3.472, 10.043, -13.213], [0.762, 6.063, -13.204], [3.238, 5.707, -12.416], [1.05, 10.414, -12.393], [3.718, 2.342, -12.395], [5.908, 9.733, -12.363], [0.593, 1.747, -12.392], [6.326, 6.376, -12.327], [2.106, 8.037, -11.78], [4.759, 12.065, -11.595], [7.533, 4.064, -11.579], [7.225, 11.763, -11.167], [5.056, 4.281, -11.14], [1.943, 3.832, -11.138], [7.731, 8.339, -11.08], [4.462, 7.795, -11.086], [2.364, 0.339, -11.108], [6.198, 2.013, -10.468], [3.162, 10.002, -10.445], [0.965, 6.125, -10.436], [6.544, 6.148, -9.673], [5.786, 9.846, -9.638], [0.797, 1.925, -9.531], [2.074, 8.026, -8.741], [1.798, 4.192, -8.642], [2.119, 11.826, -8.619], [5.906, 3.972, -8.604], [6.079, 0.102, -8.548], [6.065, 7.93, -8.177], [3.883, 4.028, -7.201], [4.059, 0.039, -7.093], [3.873, 7.932, -7.062], [0.029, 11.959, -7.114], [0.225, 8.077, -7.079], [7.906, 4.032, -7.064], [3.991, 2.048, -5.702], [3.978, 5.955, -5.657], [3.999, 10.012, -5.7], [8.028, 1.979, -5.704], [8.039, 6.048, -5.666], [8.043, 10.026, -5.63], [6.015, 10.024, -4.253], [6.015, 2.005, -4.253], [6.015, 6.015, -4.253], [2.005, 10.024, -4.253], [2.005, 2.005, -4.253], [2.005, 6.015, -4.253], [6.015, 0.0, -2.835], [6.015, 4.01, -2.835], [6.015, 8.019, -2.835], [2.005, 12.029, -2.835], [2.005, 4.01, -2.835], [2.005, 8.019, -2.835], [0.0, 8.019, -1.418], [0.0, 0.0, -1.418], [0.0, 4.01, -1.418], [4.01, 8.019, -1.418], [4.01, 0.0, -1.418], [4.01, 4.01, -1.418], [0.0, 10.024, 0.0], [0.0, 2.005, 0.0], [0.0, 6.015, 0.0], [4.01, 10.024, 0.0], [4.01, 2.005, 0.0], [4.01, 6.015, 0.0], [2.005, 6.015, 1.418], [2.005, 10.024, 1.418], [2.005, 2.005, 1.418], [6.015, 6.015, 1.418], [6.015, 10.024, 1.418], [6.015, 2.005, 1.418], [2.005, 8.019, 2.835], [2.005, 12.029, 2.835], [2.005, 4.01, 2.835], [6.015, 8.019, 2.835], [6.015, 12.029, 2.835], [6.015, 4.01, 2.835], [4.01, 4.01, 4.253], [4.01, 8.019, 4.253], [4.01, 0.0, 4.253], [8.019, 4.01, 4.253], [8.019, 8.019, 4.253], [8.019, 0.0, 4.253], [3.993, 6.024, 5.677], [3.995, 10.029, 5.692], [4.027, 1.997, 5.66], [8.012, 6.039, 5.665], [8.013, 10.027, 5.668], [8.027, 1.988, 5.661], [2.022, 1.935, 7.06], [6.009, 6.103, 7.078], [6.027, 1.968, 7.082], [1.982, 6.091, 7.095], [6.022, 10.062, 7.106], [1.97, 10.02, 7.123], [1.977, 3.997, 8.382], [6.101, 4.034, 8.403], [5.914, 8.078, 8.548], [2.055, 12.019, 8.558], [5.967, 0.024, 8.586], [2.028, 8.035, 8.61], [4.033, 4.041, 9.647], [7.979, 8.144, 9.936], [0.054, 3.83, 9.874], [-0.016, 11.953, 9.964], [3.987, 11.323, 10.054], [4.005, 8.816, 10.075], [3.575, 5.584, 11.551], [6.439, 9.688, 11.528], [6.944, 6.433, 11.527], [1.004, 1.769, 11.517], [1.554, 10.486, 11.555], [4.384, 2.563, 11.579], [5.297, 0.283, 12.178], [7.994, 4.208, 12.232], [2.663, 7.876, 12.193], [2.835, 0.427, 12.926], [7.713, 11.817, 12.901], [5.129, 7.752, 12.937], [0.251, 8.402, 12.921], [2.419, 3.711, 13.05], [5.524, 4.47, 13.055], [3.982, 10.104, 13.696], [6.644, 2.126, 13.68], [1.316, 6.07, 13.702], [6.411, 9.764, 14.318], [1.55, 10.452, 14.315], [1.02, 1.726, 14.365], [6.932, 6.465, 14.381], [3.716, 5.712, 14.421], [4.24, 2.476, 14.424], [5.307, 0.087, 14.992], [2.65, 8.102, 14.998], [7.985, 4.094, 15.031], [5.489, 4.391, 15.709], [0.153, 8.386, 15.66], [2.805, 0.35, 15.634], [5.152, 7.842, 15.645], [7.804, 11.834, 15.646], [2.466, 3.798, 15.707], [1.305, 6.105, 16.3], [3.978, 10.112, 16.272], [6.648, 2.086, 16.291], [6.864, 6.421, 17.092], [1.51, 10.417, 17.064], [4.192, 2.402, 17.106], [6.444, 9.806, 17.063], [1.091, 1.769, 17.088], [3.76, 5.791, 17.107], [7.986, 4.096, 17.804], [2.644, 8.109, 17.786], [5.312, 0.085, 17.784], [5.061, 7.756, 18.474], [7.738, 11.76, 18.47], [2.389, 3.738, 18.483], [0.215, 8.461, 18.47], [2.892, 0.44, 18.468], [5.562, 4.458, 18.487], [1.307, 6.102, 19.108], [3.975, 10.114, 19.097], [6.647, 2.091, 19.103], [6.829, 6.384, 19.788], [1.473, 10.385, 19.77], [4.148, 2.366, 19.792], [6.475, 9.837, 19.775], [1.127, 1.811, 19.785], [3.803, 5.834, 19.794], [2.639, 8.114, 20.409], [5.313, 0.084, 20.41], [7.985, 4.095, 20.419], [0.173, 8.425, 21.192], [2.851, 0.408, 21.188], [5.525, 4.423, 21.203], [7.774, 11.796, 21.193], [2.427, 3.782, 21.194], [5.107, 7.793, 21.196], [1.303, 6.109, 21.874], [3.978, 10.115, 21.867], [6.652, 2.089, 21.87], [6.407, 9.757, 22.608], [1.064, 1.738, 22.594], [3.723, 5.742, 22.609], [1.558, 10.485, 22.606], [4.231, 2.461, 22.605], [6.895, 6.464, 22.608], [2.632, 8.112, 23.175], [5.298, 0.098, 23.215], [7.994, 4.092, 23.213], [0.144, 8.369, 23.919], [2.818, 0.371, 23.884], [5.499, 4.36, 23.89], [7.79, 11.863, 23.892], [2.466, 3.828, 23.884], [5.126, 7.852, 23.913]]}}], "notes_on_the_results": {"notes": ["in cells 1, 2 and 3 the two interfaces together are rich in the semiconductor's anions, as the search could choose among a face's endings and add atoms; a real contact with fewer to draw on could have another barrier", "the chemical potentials given are in the middle of the range that the two crystals allow; the search could add or remove atoms at those, as if from a reservoir, and the interface energy includes what that gained; had the two crystals been their only source, with pure elements left over, the same cells would give about 2.0 J/m², or less if those elements reacted in turn", "at electron barriers under 0.23 eV the Fermi level is inside r²SCAN's own conduction band, whose electrons may hold the barrier up", "the calculated gap is 0.2 to 0.4 eV narrower than the measured one"]}, "run_times": ["structure search with the learned potential PET-MAD, 3 runs (194 to 195 atoms): 1,130 to 1,530 s each on 16 vCPUs (AMD EPYC, Intel Xeon).", "r²SCAN relaxation in our DFT code, 3 runs (194 to 195 atoms): 360 to 520 s each on 16 vCPUs (AMD EPYC, Intel Xeon).", "r²SCAN single point in our DFT code (194 atoms): 212 s on 60 vCPUs (AMD EPYC).", "r²SCAN single point in our DFT code, 2 runs (194 to 195 atoms): 128 to 162 s each on 60 vCPUs (AMD EPYC)."]}